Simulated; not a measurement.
{"formula": "Ba2Bi2O5", "space_group": "P2_1/c", "property": "point defect", "of": {"defect": "interstitial Bi"}, "method": {"name": "HSE06 supercell at one k-point, with the atoms relaxed from where r²SCAN left them after a search in PBEsol, and corrected for its size, with r²SCAN's changes of energy in a larger supercell of 108 atoms", "program": "VASP 6.6.1, with our DFT code for the band gap and the permittivities, and pydefect 0.10.1 for the correction", "known_error": "This sort of defect wasn't checked systematically, but donors' levels deeper than 0.1 eV were 0.3 eV from measured ones on average, and anion vacancies' 0.5 eV; those tests had no larger supercell and no relaxation in the hybrid."}, "notes": ["Charges from +3 to −1 were calculated, in a supercell of 54 atoms whose images lie 9.7 Å apart. There, at one mean-value k-point, away from Γ, VASP relaxed 51 defect structures with PBEsol, and then, with r²SCAN, the best at each charge that the defect held. A relaxation stops, often at its first step in the second functional, once it is predicted to gain under 4 meV more in the first or 8 meV in the second, and that gain is counted. One that runs out of steps may have up to 50 meV left. The size correction (after Kumagai and Oba) uses a static permittivity of 16 to 69 by axis.", "In such a compound of Bi, HSE06's gap may be too wide as well as too narrow, and the levels' depths err with it.", "The remaining notes are on the crystal's structure and ground state.", "With spin–orbit coupling a gap in r²SCAN is usually too narrow, so it needn't be nearer the real one than the gap without."], "caution": "Some of these results are doubtful; see the notes after them.", "values": {"host_band_gap_eV": 3.01, "stable_charges": null, "transition_levels": [{"charges": "+3/+1", "above_valence_band_eV": 1.72, "below_conduction_band_eV": 1.28}, {"charges": "+1/-1", "above_valence_band_eV": null, "below_conduction_band_eV": null}]}, "structure": {"cell": {"a": 7.415, "b": 7.543, "c": 6.167, "beta": 100.4}, "sites": [["Ba", "4e", 0.3664, 0.0759, 0.2243], ["Bi", "4e", 0.1293, 0.6199, 0.2298], ["O", "2a", 0, 0, 0], ["O", "4e", 0.3089, 0.7313, 0.961], ["O", "4e", 0.3138, 0.0874, 0.7567]], "relaxed_in": "r²SCAN", "starting_structure": "a calculated one from the Materials Project"}, "ground_state": {"method": "r²SCAN", "program": "our DFT code", "energy_above_hull_meV_per_atom": 0, "magnetic_order": "none"}, "notes_on_the_results": {"notes": ["VASP then relaxed the perfect cell and five of the defect's structures in HSE06, on the same lattice. The perfect cell's atoms moved by up to 0.03 Å, which gained 0.07 eV, and the defect's structures were given the same moves beforehand. The valence-band top is the perfect cell's highest level, moved by r²SCAN's step from its k-point to the true top. The gap of 3.01 eV is HSE06's by our DFT code on r²SCAN's structure, plus the 0.07 eV by which relaxing widened it at the cell's k-point. These values leave out spin–orbit coupling, which narrows the ground state's gap by 0.12 eV.", "With r²SCAN, VASP also relaxed the states that are stable or nearly so in a larger supercell, of 108 atoms whose images lie 12.9 Å apart, and corrected them likewise. That changed their energies by −0.18 eV at +3, −0.02 eV at +2, −0.12 eV at +1, +0.64 eV at 0 and +0.53 eV at −1. HSE06 wasn't run in that cell, and its energies at those charges are given the same changes.", "As the Fermi level rises through the gap, the defect's charge seems to go from +3 to +1, then −1. (+3/+1) lies 1.72 eV above the valence-band top and 1.28 eV below the conduction-band bottom. It takes more than one electron at once (negative U), and there the charge +2 lies 0.33 eV higher. (+1/−1) isn't settled: at a charge of 0, its electron might trap itself in so polar a crystal, and no distortion that would trap it was calculated. Whatever that state's energy, the charges +1 and −1 cross 2.48 eV above the valence-band top and 0.53 eV below the conduction-band bottom, so the donor level is at least that deep. The charge of −1 may not be stable at all, since the state at a charge of 0 may lie lower.", "Counting from the valence-band top, the study from r²SCAN's energies, in HSE06's gap of 2.94 eV on r²SCAN's structure, has (+3/+1) at 1.74 eV; (+1/−1) unsettled at 2.57 eV.", "At a charge of +3, it has 3 O at 2.05 to 2.17 Å, and one Bi atom has moved 0.9 Å away from it. At a charge of +1, it has 2 O at 2.06 to 2.13 Å, and one Bi atom has moved 1.2 Å away from it. At a charge of −1, it has 2 O at 2.32 to 2.46 Å and 1 Bi at 2.76 Å, and 3 O atoms have moved 1.1 to 1.4 Å off their sites.", "The defect's own relaxation in HSE06 gained 0.06 eV at +3, 0.07 eV at +2, 0.06 eV at +1, 0.04 eV at 0 and 0.04 eV at −1.", "The following capture's numbers are only for information, and aren't settled, since one of its two states isn't counted as stable. At a charge of +2 the defect can capture an electron from the conduction-band bottom, which frees 1.62 eV. The atoms then move, by 9.2 amu^½ Å in mass-weighted distance, and give 0.77 eV to phonons, so the emission peaks at 0.85 eV. Of that relaxation, 0.28 eV is the correction for the cell's size, mostly for the ions' polarisation beyond it. The motion and its forces are only those within the cell. By the forces that set off that motion, the phonons' mean energy is 40 meV, and so the Huang–Rhys factor is 19. That makes the band 0.41 eV wide at half its height in the cold, and 0.51 eV at 300 K. The two states' parabolas cross 0.24 eV up, which is the classical barrier to capture without light. Any error in HSE06's gap passes into these energies. This capture is at the level (+2/+1), 1.39 eV above the valence-band top and 1.62 eV below the conduction-band bottom. That isn't among the levels above, since the state at a charge of +2 misses being stable by 0.33 eV where it comes nearest. In that state, with one unpaired electron and 43% of the atoms' spin on one Bi, it has 2 O at 2.05 to 2.11 Å, and one Bi atom has moved 1.2 Å away from it.", "At a charge of +3, +1 and −1 at least one starting structure didn't settle, or rearranged the whole cell, and is left out. The search stops at a charge of +3, though the defect has more electrons to lose. So a level may be missing where the Fermi level is low.", "These further numbers aren't settled. By HSE06's own states, at +3, +2, +1, 0 and −1, (+1/0) lies 0.23 eV inside the conduction band.", "Each charge's spin was chosen in PBEsol, at a k-point that splits degenerate levels, so a higher one may be the true one. Only its likeliest places were calculated, so a lower one may have been missed. At a charge of 0 and −1 the larger supercell changed the energy by far more than is usual, so the two cells may have relaxed to different structures, and the energies and levels there are less sure. Only the nearest neighbours are listed, so longer bonds may be left out.", "The remaining notes are on the crystal's structure and ground state.", "Learned potentials relaxed some other structures of this formula and put them higher, and DFT didn't calculate them, so one may still be lower.", "Without spin–orbit coupling, a wide gap in r²SCAN of an oxide of Bi is typically within about 10% of the measured edge of absorption."]}, "run_times": {"this_property": ["Our DFT code, r²SCAN single point (18 atoms, 36 k-points): 12 s on 4 vCPUs (AMD EPYC).", "Our DFT code, HSE06 single point with band energies (18 atoms, 36 k-points, bands at 6 k-points): 2.6 min on 16 vCPUs (AMD EPYC).", "Our DFT code, r²SCAN single point with band energies (18 atoms, 60 k-points, bands at 4 k-points): 21 s on 4 vCPUs (AMD EPYC).", "Our DFT code, r²SCAN DFPT Γ-point phonons, permittivity and Born charges with their ground state (18 atoms, 48 k-points, further k-points of its own for the field's response): 74 s on 16 vCPUs (AMD EPYC).", "Our DFT code, r²SCAN DFPT Γ-point phonons with their ground state (18 atoms, 160 k-points): 1.9 min on 16 vCPUs (AMD EPYC).", "pydefect, finite-size charge corrections, 64 runs: 2 to 4 s each on 4 vCPUs (AMD EPYC), summing to 3.0 min.", "Its runs, timed or not, include those on the perfect crystal, and the semilocal search for the defect's structures."]}}